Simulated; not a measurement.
{"formula": "CuSc2B4O10", "space_group": "P2_1/c", "property": "effective masses", "method": {"name": "r²SCAN without spin–orbit coupling or phonons, as the bare bands' conductivity masses, averaged over each edge's carriers at 300 K", "program": "The DFT code and BoltzTraP2 26.3.1", "known_error": "We have no test on magnets or on bands as narrow as its electrons' and holes', whose masses depend strongly on the functional, and whose real carriers often hop as small polarons."}, "notes": ["A carrier's mass is the harmonic mean over directions.", "The distance to the next band is the least at one k-point, among the states within 0.1 eV of the edge.", "The moments are held in their order, which a real crystal may have lost at 300 K. Another order, even of nearly the same energy, can halve or double a heavy mass.", "Values are capped at 50 mₑ. A heavier mass is only rough, and the interpolation's noise can make it far too light.", "Coordinates of k are in the reciprocal axes of the conventional cell.", "The remaining notes are on the crystal's structure and ground state.", "r²SCAN can choose the wrong magnetic order, or give one to a crystal that really has none."], "caution": "Some of these results are doubtful; see the notes after them.", "values": {"electron_mass_mₑ": "over 50", "electron_masses_by_direction_mₑ": {"along a": "over 50", "along c": "over 50", "along b": "over 50"}, "electron_density_of_states_mass_mₑ": 26, "effective_density_of_conduction_states_at_300_K_per_cm3": 3.3e+21, "conduction_bottom_at": "zone-boundary point k = (0.5, 0, −0.5)", "distance_to_the_next_conduction_band_of_its_spin_eV": 2.21, "hole_mass_mₑ": "over 50", "hole_masses_by_direction_mₑ": {"along b": 48, "at 2° from a": "over 50", "at 2° from the normal to the ab plane": "over 50"}, "hole_density_of_states_mass_mₑ": 23, "effective_density_of_valence_states_at_300_K_per_cm3": 2.8e+21, "valence_top_at": "zone-boundary point k = (0.5, 0.5, −0.5)", "distance_to_the_next_valence_band_of_its_spin_eV": 0.32}, "structure": {"cell": {"a": 4.453, "b": 7.018, "c": 9.124, "beta": 90.74}, "sites": [["Cu", "2a", 0, 0, 0], ["Sc", "4e", 0.0052, 0.0937, 0.6604], ["B", "4e", 0.4637, 0.2263, 0.4249], ["B", "4e", 0.47, 0.5962, 0.3307], ["O", "4e", 0.208, 0.0895, 0.1719], ["O", "4e", 0.2209, 0.105, 0.4642], ["O", "4e", 0.3206, 0.0933, 0.8611], ["O", "4e", 0.3348, 0.6542, 0.1895], ["O", "4e", 0.3542, 0.7282, 0.4427]], "relaxed_in": "r²SCAN", "starting_structure": "a calculated one from the Open Quantum Materials Database"}, "ground_state": {"method": "r²SCAN", "program": "dft", "energy_above_hull_meV_per_atom": 11, "magnetic_order": "antiferromagnetic", "kind_of_order_is_decided_in_this_method": false}, "notes_on_the_results": {"notes": ["Electrons, whose edge lies at the zone-boundary point k = (0.5, 0, −0.5): 54 mₑ along a, 190 along c and 240 along b, with a harmonic mean of 110. Their density-of-states mass, with all bands and valleys, is 26.1 mₑ. At the edge's own wavevector, the next band of its spin lies 2.56 eV higher. Among the states within 0.1 eV of the edge, that vertical distance falls to about 2.21 eV.", "Holes, whose edge lies at the zone-boundary point k = (0.5, 0.5, −0.5): 48.3 mₑ along b, 54 at 2° from a and 280 at 2° from the normal to the ab plane, with a harmonic mean of 70. Their density-of-states mass, with all bands and valleys, is 23.1 mₑ. At the edge's own wavevector, the next band of its spin lies 0.32 eV lower. Among the states within 0.1 eV of the edge, that vertical distance is no smaller.", "HSE06 puts the valence top at Γ, so the holes' masses may differ from these.", "The gap of these bands, 1.59 eV, is well under HSE06's, 4.13, but HSE06 can overstate the gaps of such compounds, so either may be the nearer.", "The remaining notes are on the crystal's structure and ground state.", "The magnetic order is undecided, since the lowest states are too close to rank with confidence.", "The gap depends on the order: in r²SCAN and on the same k-points, another state, with a net moment of 1.0 μB per formula unit, has a gap that is 0.08 eV narrower.", "Without a U, the gap in r²SCAN of a compound with moments on an open d shell can be several times too narrow."]}, "run_times": {"this_property": ["r²SCAN single point with band energies, 5 runs (34 atoms, 144 k-points, spin-polarised): from 34 s (bands at 1 k-point) to 94 s (bands at 320 k-points) on 16 vCPUs (AMD EPYC), summing to 5.2 min.", "BoltzTraP2, band interpolation and Boltzmann transport (34 atoms, 8 bands, 91 irreducible k-points): 6 s on 4 vCPUs (AMD EPYC).", "Together these used 84 vCPU-minutes."]}}